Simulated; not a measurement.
{"formula": "C16H13NO5", "space_group": "P-1", "property": "spin–orbit splittings at the band edges", "method": {"name": "r²SCAN with spin–orbit coupling", "program": "dft", "known_error": "In our tests on 11 semiconductors with no atom heavier than tellurium, r²SCAN's split-off energies were typically 5% under the measured ones (in Carrier and Wei, arXiv:cond-mat/0403409), while its gaps are usually too narrow, and its spin splittings have had only one test against measurement (Sakano et al., arXiv:1205.3005)."}, "notes": ["The bands, and so the gap, were made self-consistent with spin–orbit coupling, with no atom moved.", "The crystal has an inversion, which with time reversal keeps every level twofold, so no band's spins are split.", "Coordinates of k are in the reciprocal axes of the conventional cell."], "caution": "The crystal's structure or ground state is in some doubt; see the notes after the results.", "values": {"r²SCAN_gap_without_the_coupling_eV": 1.67, "r²SCAN_gap_with_the_coupling_eV": 1.67, "valence_top_at": "near k = (0.44, 0.08, −0.31)", "conduction_bottom_at": "zone-boundary point k = (0.5, 0, 0)", "valence_spin_splitting_meV": 0, "valence_spin_splitting_coefficient_α_eV_Å": 0, "conduction_spin_splitting_meV": 0, "conduction_spin_splitting_coefficient_α_eV_Å": 0}, "structure": {"cell": {"a": 8.027, "b": 8.6, "c": 10.47, "alpha": 67.03, "beta": 80.45, "gamma": 75.6}, "sites": [["C", "2i", 0.0074, 0.2939, 0.3325], ["C", "2i", 0.0176, 0.6875, 0.5406], ["C", "2i", 0.0867, 0.6241, 0.792], ["C", "2i", 0.0946, 0.1732, 0.5469], ["C", "2i", 0.1297, 0.7337, 0.8461], ["C", "2i", 0.1492, 0.4461, 0.858], ["C", "2i", 0.1862, 0.0779, 0.4687], ["C", "2i", 0.2336, 0.6707, 0.9559], ["C", "2i", 0.2539, 0.3821, 0.968], ["C", "2i", 0.2966, 0.4942, 0.0168], ["C", "2i", 0.3214, 0.9315, 0.5043], ["C", "2i", 0.371, 0.8616, 0.1832], ["C", "2i", 0.4282, 0.8579, 0.419], ["C", "2i", 0.433, 0.9441, 0.263], ["C", "2i", 0.431, 0.3802, 0.3685], ["C", "2i", 0.4469, 0.3033, 0.5232], ["H", "2i", 0.0826, 0.8712, 0.7981], ["H", "2i", 0.1116, 0.1465, 0.6541], ["H", "2i", 0.1101, 0.5861, 0.5164], ["H", "2i", 0.2392, 0.8432, 0.2219], ["H", "2i", 0.2978, 0.2445, 0.0173], ["H", "2i", 0.266, 0.7604, 0.9923], ["H", "2i", 0.3169, 0.4831, 0.3465], ["H", "2i", 0.3387, 0.8748, 0.615], ["H", "2i", 0.3772, 0.9381, 0.0722], ["H", "2i", 0.3768, 0.4425, 0.1033], ["H", "2i", 0.4518, 0.7331, 0.203], ["H", "2i", 0.4219, 0.2837, 0.3278], ["H", "2i", 0.455, 0.5665, 0.6843], ["O", "2i", 0.0316, 0.6368, 0.2432], ["O", "2i", 0.1308, 0.1512, 0.3373], ["O", "2i", 0.1722, 0.167, 0.8712], ["O", "2i", 0.3555, 0.3735, 0.6002], ["O", "2i", 0.488, 0.077, 0.2073], ["N", "2i", 0.0943, 0.3172, 0.8247]], "relaxed_in": "r²SCAN+rVV10", "starting_structure": "a measured one from the Crystallography Open Database"}, "ground_state": {"method": "r²SCAN+rVV10", "program": "dft", "energy_above_hull_meV_per_atom": 344, "magnetic_order": "none"}, "notes_on_the_results": {"notes": ["Without the coupling, neither edge is a threefold level that lies clear of the other bands, so no split-off energy is given.", "The remaining notes are on the crystal's structure and ground state.", "Its volume ends 6% smaller than in the measured structure from which it began. The calculation leaves out thermal and zero-point expansion.", "In our tests on crystals of molecules, so narrow a gap in r²SCAN+rVV10 was typically 25 to 40% narrower than HSE06's, which may itself be too narrow."]}, "run_times": {"this_property": ["r²SCAN single point, 2 runs (70 atoms): 6 s (18 k-points) and 88 s (72 k-points) on 16 vCPUs.", "r²SCAN single point with band energies, 3 runs (70 atoms, 18 k-points): from 7 s (bands at 15 k-points) to 37 s (bands at 45 k-points) on 16 vCPUs (AMD EPYC), summing to 64 s.", "r²SCAN+SOC single point with band energies (70 atoms, 18 k-points, with a search for the band edges over many further k-points): 27 s on 16 vCPUs (AMD EPYC).", "Together these used 49 vCPU-minutes."]}}